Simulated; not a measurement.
{"formula": "C10H24AlNO", "space_group": "P-1", "property": "relaxed structure and formation energy", "method": {"name": "r²SCAN+rVV10", "program": "dft", "known_error": "On molecular and organic crystals with hydrogen in our tests, none with a Hubbard U, it put 14 formation energies 0.1 eV per atom below their measured enthalpies, and made volumes 5% too small, on average. Its competing phases and elements may have used any of our builds. Put on one zero, their energies agreed within 0.13 meV per atom in nine of ten, but about one magnetic run in fifty ended in another state."}, "notes": ["The hull is built from a list of measured and predicted phases of these elements, in the same method. Most of those were relaxed by a learned potential and then loosely by DFT, which in a few left the potential's cell as it was.", "The formation energy leaves out zero-point energy, which matters with so much hydrogen.", "The cohesive energy is relative to free atoms, and not to free molecules.", "An organic compound can lie far above the hull and still keep, since its bonds change only over high barriers.", "The groups are judged by their atoms' distances, and leave out bonds to metals.", "A label such as H1 counts that element's sites, in the structure's order.", "The formation energy is relative to N₂ molecules, H₂ molecules, fcc Al, graphite and O₂ molecules.", "Our list of phases has no other structure of this formula, so none was compared.", "In a crystal of molecules, the gap in r²SCAN+rVV10 was typically 35 to 45% narrower than by G₀W₀ in our tests."], "caution": "Some of these results are doubtful; see the notes after them.", "values": {"formation_energy_eV_per_atom": -0.2, "energy_above_hull_meV_per_atom": 199, "cohesive_energy_eV_per_atom": 4.11, "band_gap_eV": 4.55, "gap_is_direct": false, "least_direct_gap_eV": 4.6, "density_g_per_cm3": 1.14, "volume_Å3_per_atom": 7.91, "magnetic_order": "none", "covalent_groups_of_non_metals_per_formula_unit": {"C2H6NO": 1, "C4H9": 2}, "dimensions_of_bonding": 0, "is_polar": false, "nearest_neighbours_Å": {"H–C": 1.09, "N–C": 1.45, "N–O": 1.45, "C–C": 1.53, "Al–O": 1.86}, "neighbours": {"N": "2 C at 1.45 Å and 1 O at 1.45 Å", "H1, H2, H3, H4, H5, H6, H7, H8, H9, H10, H11, H12, H13, H14, H15, H16, H17, H18, H19, H20, H21, H22, H23 and H24": "1 C at 1.09 to 1.10 Å", "Al": "2 O at 1.86 and 1.90 Å and 2 C at 2.01 Å [AlO₂C₂, with angles of 76 to 120°]", "C1 and C5": "3 H at 1.09 to 1.10 Å and 1 N at 1.45 Å", "C2, C4, C7, C8, C9 and C10": "3 H at 1.09 to 1.10 Å and 1 C at 1.53 to 1.54 Å", "C3 and C6": "3 C at 1.53 to 1.54 Å and 1 Al at 2.01 Å", "O": "1 N at 1.45 Å and 2 Al at 1.86 and 1.90 Å"}, "shortest_distances_of_other_pairs_Å": {"Al–Al": 2.96}, "lowest_mixture_of_other_formulas": [{"formula": "CH4", "space_group": "I-43m", "share_of_atoms": 0.743, "formation_energy_eV_per_atom": -0.258, "structure_is_from": "the Materials Project"}, {"formula": "C", "share_of_atoms": 0.122}, {"formula": "NH3", "space_group": "P2_13", "share_of_atoms": 0.072, "formation_energy_eV_per_atom": -0.365, "structure_is_from": "the Materials Project"}, {"formula": "Al2O3", "space_group": "R-3c", "share_of_atoms": 0.045, "formation_energy_eV_per_atom": -3.369, "structure_is_from": "the Materials Project"}, {"formula": "AlN", "space_group": "P6_3mc", "share_of_atoms": 0.018, "formation_energy_eV_per_atom": -1.678, "structure_is_from": "the Materials Project"}], "energy_above_that_mixture_meV_per_atom": 199}, "structure": {"cell": {"a": 8.448, "b": 8.864, "c": 9.529, "alpha": 69.25, "beta": 77.39, "gamma": 61.52}, "sites": [["N", "2i", -0.0198, 0.2755, 0.0525], ["H", "2i", 0.1152, 0.1437, 0.4979], ["H", "2i", 0.1473, 0.7775, 0.7292], ["H", "2i", 0.0648, 0.4027, 0.5988], ["H", "2i", 0.2019, 0.5487, 0.8298], ["H", "2i", 0.2863, -0.0713, 0.5768], ["H", "2i", 0.1998, 0.4626, 0.3172], ["H", "2i", 0.1528, 0.3543, 0.7695], ["H", "2i", 0.1166, 0.3753, 0.121], ["H", "2i", 0.1711, 0.1454, 0.2206], ["H", "2i", 0.291, 0.664, 0.8832], ["H", "2i", 0.144, 0.663, 0.4815], ["H", "2i", 0.321, 0.4929, 0.1419], ["H", "2i", 0.3401, 0.1104, 0.4861], ["H", "2i", 0.2563, 0.2069, 0.0307], ["H", "2i", 0.2985, 0.3261, 0.6065], ["H", "2i", 0.1956, 0.8488, 0.4092], ["H", "2i", 0.4305, 0.8531, 0.806], ["H", "2i", 0.3876, 0.0185, 0.89], ["H", "2i", 0.4271, 0.4191, 0.3102], ["H", "2i", 0.4324, 0.7251, 0.0471], ["H", "2i", 0.3781, 0.8844, 0.1414], ["H", "2i", 0.3707, 0.6287, 0.4531], ["H", "2i", 0.4976, 1.0256, 0.7094], ["H", "2i", 0.4737, 0.3414, 0.7801], ["Al", "2i", 0.0087, 0.8859, 0.1575], ["C", "2i", 0.1736, 0.6777, 0.8408], ["C", "2i", 0.2374, 0.0721, 0.5598], ["C", "2i", 0.2109, 0.114, 0.7085], ["C", "2i", 0.179, 0.3102, 0.6694], ["C", "2i", 0.1409, 0.2472, 0.1101], ["C", "2i", 0.2475, 0.7043, 0.2452], ["C", "2i", 0.2997, 0.5102, 0.2538], ["C", "2i", 0.2373, 0.7126, 0.4056], ["C", "2i", 0.3902, 0.996, 0.7839], ["C", "2i", 0.4032, 0.7468, 0.1577], ["O", "2i", 0.013, 0.106, 0.0357]], "relaxed_in": "r²SCAN+rVV10", "before_relaxation": {"source": "a measured one from the Crystallography Open Database", "space_group": "P-1", "cell": {"a": 8.597, "b": 8.923, "c": 9.933, "alpha": 72, "beta": 78.5, "gamma": 63.94}, "sites": [["N", "2i", 0.0294, 0.2397, 0.0448], ["H", "2i", 0.0605, 0.2178, 0.5209], ["H", "2i", 0.0856, 0.8072, 0.7485], ["H", "2i", 0.0878, 0.3885, 0.6324], ["H", "2i", 0.1222, 0.6098, 0.8132], ["H", "2i", 0.1524, 0.0142, 0.5703], ["H", "2i", 0.1777, 0.5003, 0.3103], ["H", "2i", 0.2065, 0.3095, 0.7614], ["H", "2i", 0.2108, 0.2803, 0.114], ["H", "2i", 0.2224, 0.0898, 0.1775], ["H", "2i", 0.2253, 0.6914, 0.8619], ["H", "2i", 0.229, 0.671, 0.4316], ["H", "2i", 0.2443, 0.5122, 0.1483], ["H", "2i", 0.265, 0.1229, 0.499], ["H", "2i", 0.2922, 0.1469, 0.0184], ["H", "2i", 0.2921, 0.2962, 0.6064], ["H", "2i", 0.3054, 0.8103, 0.351], ["H", "2i", 0.352, 0.8778, 0.7739], ["H", "2i", 0.3693, 0.0075, 0.8427], ["H", "2i", 0.3795, 0.4278, 0.2658], ["H", "2i", 0.3959, 0.705, 0.0276], ["H", "2i", 0.4075, 0.8326, 0.1023], ["H", "2i", 0.4271, 0.6113, 0.3745], ["H", "2i", 0.4486, 0.9976, 0.6859], ["H", "2i", 0.4799, 0.3681, 0.848], ["Al", "2i", 0.0271, 0.8728, 0.1637], ["C", "2i", 0.115, 0.713, 0.833], ["C", "2i", 0.163, 0.1208, 0.561], ["C", "2i", 0.1793, 0.1318, 0.6971], ["C", "2i", 0.1925, 0.295, 0.672], ["C", "2i", 0.204, 0.184, 0.0929], ["C", "2i", 0.2659, 0.6999, 0.2224], ["C", "2i", 0.2669, 0.5174, 0.2382], ["C", "2i", 0.3105, 0.698, 0.3558], ["C", "2i", 0.3536, 0.99, 0.755], ["C", "2i", 0.4099, 0.719, 0.1169], ["O", "2i", 0.0163, 0.0881, 0.0413]]}}, "measured": ["The calculation began from the structure of COD 7013676 (Mitzel et al., Dalton transactions, 2004, doi:10.1039/b311781b)."], "notes_on_the_results": {"notes": ["DFT reaches this structure both by itself and after a learned potential has taken the relaxation's first steps. No distortion of lower symmetry was looked for, except any that an order of spins or orbitals brings, so the crystal may be unstable against one.", "The crystal's relaxation moved far from the starting structure.", "Its volume ends 10% smaller than in the measured structure from which it began. The calculation leaves out thermal and zero-point expansion.", "The strongest bonds, judged by their lengths, form separate Al₂C₂₀O₂N₂H₄₈ groups, and the shortest contact between those is H–H at 2.13 Å. Between atoms other than H it is N–C at 3.64 Å.", "No moments survive from a start with parallel spins.", "The band gap is indirect, from a point near k = (0.2, 0.6, 0.2) to Γ. The least direct gap lies at Γ. Here k is in the reciprocal axes of the conventional cell."]}, "run_times": {"relaxation_and_ground_state": ["The learned potential PET-MAD, first guess at the structure, which DFT may not use (74 atoms): 60 s on 4 vCPUs (AMD EPYC).", "r²SCAN+rVV10 single point, 2 runs (74 atoms, 18 k-points, spin-polarised): 14 to 16 s each on 16 vCPUs.", "r²SCAN+rVV10 relaxation, 6 runs (74 atoms): from 11 s (12 k-points, 2 steps) to 68 s (3×3×3 k-mesh, 18 steps) on 16 vCPUs, summing to 3.0 min.", "r²SCAN+rVV10 single point with band energies, 3 runs (74 atoms, 18 k-points): from 10 s (bands at 15 k-points) to 27 s (bands at 97 k-points) on 16 vCPUs (AMD EPYC), summing to 55 s.", "Together these used 75 vCPU-minutes."]}}